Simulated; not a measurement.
{"formula": "Pd4Pt2Bi", "space_group": "C2/m", "property": "orbital make-up of the electronic states", "method": {"name": "r²SCAN, with Löwdin's projections of the states", "program": "our DFT code", "known_error": "In our tests on 61 crystals, our DFT code and VASP agreed within 0.05 eV on a centre and 1 point on a share nine times in ten, but another choice of orbitals often changes a share by 10 to 60% of itself, and typically moves a centre by 0.1 eV, or by 0.3 for an early metal's d and 0.7 for a metal's p."}, "notes": ["Our DFT code projects the states on free atoms' orbitals, made orthogonal by Löwdin's method, and our own script averages over energy, so counts and shares are approximate.", "A shell's centre is the mean energy of the middle 80% of its filled states, over all its element's atoms, and its marks are the means around their 10% and 90% points. Its count includes its share of the bonds, so a formally empty shell has one too.", "Energies are from the Fermi level, and states are counted down to −12 eV, or −17 for Bi 6s and Bi 6p. A shell may have gaps between its marks, so its centre is a mean and needn't be a level. Weight in a distant band can pull a mark far out, and the centre too.", "Densities of states are of both spins, and are converged to about 5%, except beside narrow peaks and in dips. Those at the Fermi level are averaged over about 0.1 eV, so beside a steep edge they take in its tail.", "The rest of the states lies in shells that aren't named, such as most elements' outer s, or in no orbital, as between the atoms. Most metals' empty p shells aren't projected on, so their neighbours' counts and shares take in part of that weight.", "These states are calculated without spin–orbit coupling, which would split Bi 6p and Pt 5d."], "values": {"filled_shells": {"Pd 4d": {"electrons_per_atom": 9.3, "centre_eV": -2.7, "lower_mark_eV": -4.9, "upper_mark_eV": -0.8}, "Pt 5d": {"electrons_per_atom": 9.0, "centre_eV": -2.9, "lower_mark_eV": -5.1, "upper_mark_eV": -0.6}, "Bi 6s": {"electrons_per_atom": 1.7, "centre_eV": -11.61, "lower_mark_eV": -12.6, "upper_mark_eV": -3.7}, "Bi 6p": {"electrons_per_atom": 3.0, "centre_eV": -4.61, "lower_mark_eV": -6.3, "upper_mark_eV": -1.5}}, "states_at_the_fermi_level_per_eV_per_atom": 0.89, "mean_states_per_eV_per_atom_in_ranges_from_the_fermi_level": {"−1.5 to 0 eV": 1.32, "−0.3 to 0 eV": 0.81, "0 to 0.3 eV": 0.68, "0 to 1.5 eV": 0.43}, "shares_at_the_fermi_level_percent": {"Pt 5d": 41, "Pd 4d": 41, "Bi 6p": 7, "Bi 6s": 2, "the rest": 8}, "states_at_the_fermi_level_per_eV_per_atom_of_its_element": {"Pd 4d": 0.64, "Pt 5d": 1.3, "Bi 6s": 0.14, "Bi 6p": 0.44}}, "structure": {"cell": {"a": 8.752, "b": 4.06, "c": 6.465, "beta": 98.18}, "sites": [["Pd", "4i", 0.286, 0, 0.8512], ["Pd", "4i", 0.428, 0, 0.2954], ["Pt", "4i", 0.1442, 0, 0.4366], ["Bi", "2a", 0, 0, 0]], "relaxed_in": "r²SCAN", "starting_structure": "a calculated one from the Alexandria database"}, "ground_state": {"method": "r²SCAN", "program": "our DFT code", "energy_above_hull_meV_per_atom": 16, "magnetic_order": "none"}, "notes_on_the_results": {"notes": ["Within 1.5 eV of the Fermi level the density of states, per eV and atom and averaged over about 0.1 eV, is highest (1.85) at −0.75 eV. Within 1.5 eV of the Fermi level it is lowest (0.32) at +0.80 eV."]}, "run_times": {"this_property": ["Our DFT code, r²SCAN single point with density of states (7 atoms, 600 k-points, 3,564-point k-mesh for the density of states): 36 s on 16 vCPUs (AMD EPYC)."]}}